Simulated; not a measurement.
{"formula": "CsSi", "space_group": "I4_1/acd", "property": "Bader charges", "method": {"name": "r²SCAN, with Bader's analysis of the density", "program": "our DFT code", "known_error": "In our tests on over 100 crystals, our DFT code's and VASP's mean charges of an element differed by 0.01 e in the median, and by about 0.3 e at most, in perchlorates, where our DFT code's match a calculation with all the electrons."}, "notes": ["A Bader charge is not an oxidation state: in a salt it's usually smaller, and in an alloy it also counts how the atoms share the space.", "Our own script averages the atoms' charges, and gives any maximum of the density on a bond between two like atoms of a non-metal or metalloid to those atoms.", "The remaining notes are on the crystal's structure and ground state.", "A real form can lie above another if it is made at high pressure or temperature. DFT can also misrank two forms, as r²SCAN puts rutile above anatase, and hcp Co above bcc.", "The gap in r²SCAN is typically 20 to 30% too narrow, by our tests."], "caution": "The crystal's structure or ground state is in some doubt; see the notes after the results.", "structure": {"origin_choice": 2, "cell": {"a": 11.415, "c": 18.572}, "sites": [["Cs", "16e", 0.141, 0, 0.25], ["Cs", "16f", 0.1203, 0.3703, 0.125], ["Si", "32g", 0.0564, 0.1601, 0.4207]], "relaxed_in": "r²SCAN", "starting_structure": "a calculated one from the Materials Project"}, "values": {"mean_charges_e": {"Cs": 0.7, "Si": -0.7}, "mean_basin_volumes_Å3": {"Cs": 40.0, "Si": 35.6}}, "ground_state": {"method": "r²SCAN", "program": "our DFT code", "energy_above_hull_meV_per_atom": 13, "magnetic_order": "none"}, "notes_on_the_results": {"notes": ["The remaining notes are on the crystal's structure and ground state.", "The crystal lies 13 meV per atom above another structure of this formula, a measured one (COD 8102923) in space group P-43n."]}, "run_times": {"this_property": ["Our DFT code, r²SCAN single point with Bader charges (32 atoms, 32 k-points): 20 s on 16 vCPUs (AMD EPYC)."]}}